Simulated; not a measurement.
{"material": "amorphous HfO₂ on monolayer MoSe₂", "family": "amorphous insulators on monolayer channels", "design": {"channel": "MoSe2", "host": "Hf", "guest": null, "share": 0.3, "nitrogen": 0}, "what": "one periodic stack of amorphous HfO₂ and monolayer MoSe₂, with two interfaces", "formula": "Hf39Mo12H8O82Se24", "method": "A stack is periodic, with one perfect trigonal prismatic sheet of 12 formula units between the two faces of a film of the insulator. The film was melted and quenched alone by the learned potential PET-MAD, with every mass set to 25 u, and four hydrogens on each face, which extra anions balance (two H₂O in an oxide). Restraints kept it within 21 Å, the anions apart, and each hydrogen on an anion near its face. That potential, with D3's dispersion, laid the sheet on the film and set the stack's height. Then r²SCAN+rVV10 relaxed its atoms for up to about eight steps at Γ, and r²SCAN at one other k-point lined up the sheet and the film's middle by the potentials at their atoms. The insulator's edges are medians over 6 cells of the glass alone, which PET-MAD quenched and r²SCAN relaxed. They are from PBE0 with 1/ε∞ of exact exchange, in one snapshot of PET-MAD's zero-point and 300 K vibrations. The sheet is cut from the 2H crystal, as r²SCAN+rVV10 relaxes that. Its edges are the free sheet's in HSE06, each moved as spin–orbit coupling moves r²SCAN's. The code is our DFT code, but for the crystal, the spin–orbit shifts and the glass's ε∞, which are VASP's.", "check_against_measurements": {"summary": "This method failed its check, against 20 barriers for holes by photoemission on MoS₂ and WS₂ of one or more layers. A change of insulator was 1.31 eV off (root mean square), where 0.5 was allowed and predicting no change gives 1.28. The values were 1.0 eV off, and the worst, one each of TiO₂ and ZnO, 2.5 eV. Three changes of channel on silica were 0.95 eV off, against 0.57. Six conduction edges by internal photoemission were from 0.4 eV too low to 1.4 eV too high. These figures are from before hydrogen was tethered to the anions in the melt. The channel's gap, which the barrier for electrons subtracts, is unchecked, as are the density, the permittivity and the bonds.", "properties": {}}, "caveats": ["The barriers rest on the dipoles of the film's faces, which the potential and the assumed amount of hydrogen set, and the standard errors leave that out. The potential feels no long-range field, and nothing keeps a film unpolarised. So a stack's barriers are for the film's middle, between faces whose own can differ by 2 eV. An insulator that is grown on a sheet may meet it quite differently, and its screening of the sheet's gap isn't included.", "A stack has a gap if r²SCAN gives it over 0.3 eV at its one k-point. The others are averaged in, and the mean is unsound if they are the majority.", "By our own rule, a cell is partly crystallised if its cations' strongest Bragg peak is over half a perfect crystal's. Glassy ones have 0.15 to 0.4 of it, and some lie between.", "The hybrid's gaps of these glasses can miss those of real films by about 2 eV either way. Silica's is 9.9 eV against a measured 8.9 (Afanas'ev and Stesmans, 2000).", "The quick quench leaves defects in some films, such as molecules of water, or silicon with under four anions."], "this_stack": {"electron_barrier_ev": 2.275, "hole_barrier_ev": 2.159, "r2scan_gap_at_one_k_point_ev": 2.003}, "mean_of_all_stacks": {"electron_barrier_ev": 1.911, "hole_barrier_ev": 2.522, "percent_with_a_gap": 100.0}, "partly_crystallised": false, "strongest_bragg_peak_of_the_cations": 0.248, "closest_pair_across_without_hydrogen": {"atoms": "Se–O", "angstrom": 2.96}, "hydrogens_on_no_anion": 0, "quench_ps": 14.4, "structure_from_learned_potential": {"lattice_angstrom": [[11.46, 0.0, 0.0], [-5.73, 9.924, 0.0], [0.0, 0.0, 25.808]], "sites_fractional": [["Mo", 0.1671, 0.654, 0.0602], ["Se", 0.8343, 0.3208, 0.9962], ["Se", 0.8349, 0.3217, 0.1243], ["Mo", 0.3337, 0.9872, 0.06], ["Se", 0.0001, 0.6539, 0.9961], ["Se", 0.0006, 0.655, 0.124], ["Mo", 0.1676, 0.1543, 0.0598], ["Se", 0.8353, 0.8224, 0.9951], ["Se", 0.8338, 0.8206, 0.1237], ["Mo", 0.3337, 0.4868, 0.0592], ["Se", 0.0007, 0.1543, 0.9959], ["Se", 0.0008, 0.1541, 0.1239], ["Mo", 0.501, 0.8207, 0.0596], ["Se", 0.1665, 0.4876, 0.9956], ["Se", 0.1684, 0.4879, 0.1241], ["Mo", 0.5011, 0.3228, 0.0601], ["Se", 0.168, 0.9878, 0.9956], ["Se", 0.1674, 0.9877, 0.1239], ["Mo", 0.6692, 0.6546, 0.0588], ["Se", 0.3342, 0.3205, 0.9953], ["Se", 0.3335, 0.3215, 0.1239], ["Mo", 0.8339, 0.9871, 0.0599], ["Se", 0.501, 0.6545, 0.9949], ["Se", 0.5018, 0.6527, 0.122], ["Mo", 0.6687, 0.1543, 0.0605], ["Se", 0.3331, 0.8198, 0.9962], ["Se", 0.3346, 0.8209, 0.124], ["Mo", 0.8336, 0.4875, 0.0601], ["Se", 0.5024, 0.1564, 0.9974], ["Se", 0.5006, 0.1547, 0.1241], ["Mo", 0.0006, 0.8216, 0.0597], ["Se", 0.6679, 0.4871, 0.9954], ["Se", 0.6678, 0.489, 0.1239], ["Mo", 0.001, 0.3209, 0.0601], ["Se", 0.6676, 0.988, 0.9958], ["Se", 0.6669, 0.9863, 0.1242], ["O", 0.5725, 0.6847, 0.4607], ["Hf", 0.9252, 0.2126, 0.3703], ["O", 0.7115, 0.8195, 0.8148], ["O", 0.2447, 0.1633, 0.4235], ["Hf", 0.7306, 0.8725, 0.4433], ["O", 0.3275, 0.0419, 0.63], ["Hf", 0.2854, 0.7118, 0.593], ["O", 0.0769, 0.3135, 0.6434], ["O", 0.6566, 0.932, 0.7347], ["O", 0.6532, 0.5609, 0.6506], ["Hf", 0.1163, 0.9708, 0.7544], ["O", 0.5347, 0.3075, 0.5801], ["Hf", 0.4656, 0.7245, 0.3003], ["O", 0.8581, 0.0171, 0.3877], ["O", 0.7269, 0.7583, 0.3814], ["O", 0.1212, 0.6921, 0.3766], ["O", 0.9519, 0.8419, 0.3264], ["O", 0.4135, 0.993, 0.8918], ["O", 0.7171, 0.5371, 0.5419], ["Hf", 0.193, 0.3091, 0.4385], ["O", 0.5363, 0.0579, 0.6899], ["O", 0.0751, 0.4902, 0.7674], ["O", 0.0655, 0.6297, 0.4788], ["Hf", 0.5563, 0.0147, 0.3685], ["O", 0.1129, 0.586, 0.6392], ["O", 0.5441, 0.6762, 0.5674], ["O", 0.0022, 0.877, 0.634], ["O", 0.1649, 0.8989, 0.8167], ["O", 0.4414, 0.7303, 0.2257], ["O", 0.8979, 0.1145, 0.7051], ["Hf", 0.7021, 0.3447, 0.5384], ["O", 0.1207, 0.1217, 0.5961], ["O", 0.8508, 0.6855, 0.4455], ["Hf", 0.9546, 0.7194, 0.3786], ["Hf", 0.4265, 0.1784, 0.4376], ["O", 0.7599, 0.8373, 0.6442], ["O", 0.0517, 0.7842, 0.7213], ["Hf", 0.8512, 0.7372, 0.6803], ["O", 0.1225, 0.1982, 0.5058], ["O", 0.381, 0.7872, 0.5145], ["O", 0.3763, 0.4688, 0.4306], ["O", 0.9651, 0.2324, 0.4482], ["O", 0.011, 0.3181, 0.5496], ["O", 0.1308, 0.3355, 0.3676], ["Hf", 0.2749, 0.5788, 0.7815], ["Hf", 0.3821, 0.5974, 0.495], ["O", 0.9257, 0.3852, 0.6928], ["Hf", 0.9105, 0.6524, 0.5114], ["O", 0.9054, 0.9713, 0.4815], ["O", 0.4462, 0.9638, 0.7805], ["Hf", 0.9531, 0.3903, 0.6157], ["O", 0.9026, 0.196, 0.7951], ["O", 0.4956, 0.5832, 0.3353], ["O", 0.1419, 0.1271, 0.7007], ["Hf", 0.1739, 0.5435, 0.376], ["O", 0.1737, 0.4706, 0.4646], ["Hf", 0.6401, 0.866, 0.5968], ["O", 0.1157, 0.8754, 0.4264], ["O", 0.1832, 0.7955, 0.5744], ["O", 0.6856, 0.7758, 0.2649], ["Hf", 0.7327, 0.3641, 0.3904], ["O", 0.3969, 0.8728, 0.3255], ["Hf", 0.0533, 0.6071, 0.7104], ["Hf", 0.586, 0.6439, 0.7842], ["O", 0.4069, 0.9796, 0.4365], ["O", 0.3751, 0.4253, 0.5315], ["O", 0.916, 0.4799, 0.55], ["O", 0.3555, 0.3789, 0.6335], ["O", 0.0213, 0.0358, 0.8066], ["O", 0.3241, 0.6878, 0.4208], ["O", 0.2804, 0.6889, 0.8408], ["Hf", 0.1685, 0.9596, 0.5861], ["Hf", 0.3284, 0.2984, 0.7067], ["O", 0.7973, 0.4161, 0.4638], ["O", 0.2625, 0.046, 0.5147], ["O", 0.3226, 0.1373, 0.7575], ["O", 0.6648, 0.3175, 0.7675], ["O", 0.8631, 0.5628, 0.6838], ["O", 0.0088, 0.8458, 0.5288], ["O", 0.4623, 0.6824, 0.7453], ["Hf", 0.5677, 0.5624, 0.3998], ["O", 0.9565, 0.4142, 0.3928], ["O", 0.7407, 0.6402, 0.7487], ["O", 0.8427, 0.0556, 0.5956], ["O", 0.267, 0.6, 0.3121], ["O", 0.7638, 0.1909, 0.5091], ["Hf", 0.9755, 0.4119, 0.481], ["Hf", 0.9658, 0.0372, 0.6501], ["O", 0.6839, 0.9288, 0.5194], ["Hf", 0.5226, 0.1479, 0.6238], ["Hf", 0.2355, 0.7879, 0.4475], ["O", 0.2638, 0.7178, 0.731], ["O", 0.9153, 0.9084, 0.7259], ["O", 0.4133, 0.5371, 0.831], ["Hf", 0.4712, 0.8595, 0.7158], ["O", 0.5085, 0.2714, 0.685], ["O", 0.7434, 0.2854, 0.6082], ["O", 0.4967, 0.4429, 0.7482], ["Hf", 0.6675, 0.4514, 0.7152], ["Hf", 0.1996, 0.3234, 0.5772], ["O", 0.4559, 0.7993, 0.6396], ["O", 0.2292, 0.3868, 0.7434], ["O", 0.5472, 0.187, 0.4953], ["Hf", 0.1, 0.003, 0.475], ["Hf", 0.5025, 0.1513, 0.7491], ["O", 0.2526, 0.5413, 0.5626], ["Hf", 0.8924, 0.1195, 0.5224], ["Hf", 0.8128, 0.8977, 0.3221], ["Hf", 0.3115, 0.8728, 0.8365], ["O", 0.5649, 0.3838, 0.4197], ["Hf", 0.5404, 0.4949, 0.5865], ["Hf", 0.025, 0.3042, 0.7254], ["O", 0.744, 0.1967, 0.3579], ["O", 0.7996, 0.5348, 0.355], ["O", 0.5508, 0.0118, 0.5797], ["Hf", 0.5564, 0.0094, 0.5019], ["Hf", 0.8241, 0.9878, 0.7718], ["O", 0.6264, 0.9084, 0.3277], ["O", 0.6237, 0.9686, 0.4319], ["O", 0.9218, 0.1081, 0.2986], ["O", 0.5288, 0.1804, 0.3743], ["H", 0.5234, 0.7768, 0.2061], ["H", 0.3006, 0.8341, 0.3283], ["H", 0.6923, 0.7017, 0.2508], ["H", 0.9621, 0.1475, 0.2658], ["H", 0.4244, 0.054, 0.9193], ["H", 0.3844, 0.4426, 0.8333], ["H", 0.8501, 0.2355, 0.8066], ["H", 0.0491, 0.0507, 0.8422]]}, "structure_after_r2scan": {"lattice_angstrom": [[11.46, 0.0, 0.0], [-5.73, 9.924, 0.0], [0.0, 0.0, 25.808]], "sites_fractional": [["Mo", 0.172, 0.6375, 0.0643], ["Se", 0.8392, 0.3043, 1.0], ["Se", 0.8395, 0.305, 0.1288], ["Mo", 0.3381, 0.9704, 0.0639], ["Se", 0.0054, 0.6376, 0.9997], ["Se", 0.0054, 0.6381, 0.1285], ["Mo", 0.1724, 0.1376, 0.0642], ["Se", 0.8392, 0.8052, 0.9994], ["Se", 0.8388, 0.8043, 0.1284], ["Mo", 0.3384, 0.4707, 0.064], ["Se", 0.0055, 0.1379, 0.9999], ["Se", 0.0055, 0.1376, 0.1286], ["Mo", 0.5047, 0.8041, 0.0643], ["Se", 0.172, 0.4712, 0.9997], ["Se", 0.1729, 0.4717, 0.1288], ["Mo", 0.5056, 0.3059, 0.0646], ["Se", 0.1721, 0.9712, 0.9994], ["Se", 0.172, 0.9707, 0.1285], ["Mo", 0.6728, 0.6379, 0.0636], ["Se", 0.3389, 0.3044, 0.9998], ["Se", 0.3383, 0.3046, 0.1287], ["Mo", 0.8384, 0.9709, 0.0642], ["Se", 0.5052, 0.6379, 0.9995], ["Se", 0.5061, 0.6365, 0.1277], ["Mo", 0.6731, 0.1379, 0.0646], ["Se", 0.338, 0.8031, 0.9998], ["Se", 0.3376, 0.8047, 0.1284], ["Mo", 0.8387, 0.471, 0.0642], ["Se", 0.5068, 0.1399, 0.0012], ["Se", 0.5051, 0.1376, 0.1286], ["Mo", 0.0055, 0.8047, 0.0639], ["Se", 0.6723, 0.4709, 0.9996], ["Se", 0.6727, 0.4722, 0.1287], ["Mo", 0.006, 0.305, 0.0643], ["Se", 0.6715, 0.971, 0.9999], ["Se", 0.672, 0.9706, 0.1288], ["O", 0.5714, 0.6943, 0.4575], ["Hf", 0.9135, 0.2245, 0.3695], ["O", 0.7164, 0.8239, 0.8141], ["O", 0.2375, 0.1727, 0.4222], ["Hf", 0.7257, 0.8837, 0.442], ["O", 0.3316, 0.0574, 0.6269], ["Hf", 0.2922, 0.7127, 0.5943], ["O", 0.0842, 0.3189, 0.6435], ["O", 0.6654, 0.93, 0.7306], ["O", 0.6586, 0.5639, 0.6517], ["Hf", 0.1222, 0.9713, 0.7522], ["O", 0.5385, 0.3076, 0.5779], ["Hf", 0.4504, 0.7313, 0.3003], ["O", 0.8443, 0.0279, 0.3859], ["O", 0.7343, 0.7719, 0.3788], ["O", 0.0712, 0.6893, 0.365], ["O", 0.9309, 0.8518, 0.3155], ["O", 0.4055, 0.9779, 0.8961], ["O", 0.7215, 0.5402, 0.5448], ["Hf", 0.1901, 0.3239, 0.4341], ["O", 0.5343, 0.0548, 0.6885], ["O", 0.0814, 0.4909, 0.7665], ["O", 0.0613, 0.6437, 0.4726], ["Hf", 0.5385, 0.0208, 0.3705], ["O", 0.116, 0.5934, 0.6377], ["O", 0.5568, 0.6775, 0.5656], ["O", 0.0107, 0.8775, 0.6322], ["O", 0.1748, 0.9003, 0.8139], ["O", 0.4401, 0.7494, 0.225], ["O", 0.9043, 0.1164, 0.7037], ["Hf", 0.7069, 0.3456, 0.5365], ["O", 0.1189, 0.1208, 0.5926], ["O", 0.8289, 0.6921, 0.4469], ["Hf", 0.9123, 0.7324, 0.3737], ["Hf", 0.4145, 0.1815, 0.4458], ["O", 0.7694, 0.841, 0.6404], ["O", 0.0575, 0.7853, 0.72], ["Hf", 0.855, 0.7376, 0.6788], ["O", 0.1213, 0.2073, 0.503], ["O", 0.3935, 0.7764, 0.5188], ["O", 0.3792, 0.4741, 0.4321], ["O", 0.9718, 0.2454, 0.4449], ["O", 0.023, 0.3276, 0.5512], ["O", 0.1226, 0.3551, 0.3639], ["Hf", 0.281, 0.5785, 0.7801], ["Hf", 0.3896, 0.5899, 0.4998], ["O", 0.9321, 0.3891, 0.6914], ["Hf", 0.9029, 0.6556, 0.5082], ["O", 0.9008, 0.9806, 0.48], ["O", 0.4568, 0.9658, 0.781], ["Hf", 0.9587, 0.3975, 0.614], ["O", 0.9108, 0.1954, 0.7922], ["O", 0.4877, 0.5985, 0.3388], ["O", 0.1466, 0.1281, 0.6992], ["Hf", 0.1458, 0.5528, 0.3613], ["O", 0.1812, 0.4812, 0.4706], ["Hf", 0.646, 0.8688, 0.5943], ["O", 0.0818, 0.8868, 0.4163], ["O", 0.2069, 0.8119, 0.5723], ["O", 0.6669, 0.7827, 0.2641], ["Hf", 0.7121, 0.3674, 0.395], ["O", 0.3861, 0.8893, 0.3214], ["Hf", 0.0581, 0.6082, 0.7101], ["Hf", 0.5921, 0.646, 0.7847], ["O", 0.3816, 0.9705, 0.4355], ["O", 0.3831, 0.4224, 0.5331], ["O", 0.9268, 0.492, 0.549], ["O", 0.3608, 0.3764, 0.6344], ["O", 0.025, 0.0269, 0.8067], ["O", 0.286, 0.6919, 0.4046], ["O", 0.2826, 0.687, 0.8393], ["Hf", 0.1724, 0.9627, 0.583], ["Hf", 0.3341, 0.2982, 0.707], ["O", 0.8, 0.4396, 0.4644], ["O", 0.2657, 0.0598, 0.5097], ["O", 0.329, 0.1369, 0.7558], ["O", 0.6672, 0.3188, 0.7686], ["O", 0.8673, 0.5635, 0.6843], ["O", 0.0165, 0.8529, 0.5242], ["O", 0.4699, 0.6846, 0.7452], ["Hf", 0.5713, 0.5696, 0.3994], ["O", 0.9378, 0.4183, 0.3903], ["O", 0.7466, 0.6447, 0.7481], ["O", 0.8448, 0.0593, 0.5934], ["O", 0.2474, 0.6089, 0.2995], ["O", 0.7999, 0.236, 0.506], ["Hf", 0.9791, 0.4225, 0.48], ["Hf", 0.9678, 0.0366, 0.6479], ["O", 0.6817, 0.9422, 0.5173], ["Hf", 0.5267, 0.151, 0.6229], ["Hf", 0.1951, 0.7914, 0.4279], ["O", 0.2705, 0.7174, 0.7289], ["O", 0.9203, 0.9098, 0.7234], ["O", 0.4178, 0.5371, 0.8305], ["Hf", 0.4793, 0.861, 0.7152], ["O", 0.5184, 0.275, 0.6848], ["O", 0.7496, 0.2898, 0.6067], ["O", 0.502, 0.4445, 0.7484], ["Hf", 0.6735, 0.4536, 0.7164], ["Hf", 0.2051, 0.3263, 0.5781], ["O", 0.4659, 0.8013, 0.6387], ["O", 0.2345, 0.387, 0.7429], ["O", 0.552, 0.1765, 0.4947], ["Hf", 0.0944, 0.0174, 0.4731], ["Hf", 0.509, 0.1517, 0.7485], ["O", 0.2651, 0.5398, 0.5684], ["Hf", 0.8986, 0.1358, 0.5217], ["Hf", 0.7979, 0.9134, 0.3183], ["Hf", 0.3178, 0.8717, 0.8356], ["O", 0.5534, 0.3844, 0.4307], ["Hf", 0.5474, 0.4939, 0.5878], ["Hf", 0.0309, 0.3066, 0.7234], ["O", 0.7262, 0.1987, 0.3618], ["O", 0.7468, 0.5353, 0.3601], ["O", 0.5508, 0.0148, 0.5786], ["Hf", 0.521, 0.9784, 0.5021], ["Hf", 0.8312, 0.9881, 0.7701], ["O", 0.6089, 0.9094, 0.3312], ["O", 0.6065, 0.9691, 0.4325], ["O", 0.9059, 0.1243, 0.2963], ["O", 0.5129, 0.1856, 0.3798], ["H", 0.5285, 0.7894, 0.2099], ["H", 0.2997, 0.8727, 0.3094], ["H", 0.6754, 0.7088, 0.2508], ["H", 0.9623, 0.1639, 0.2665], ["H", 0.4237, 0.0529, 0.9177], ["H", 0.3885, 0.4423, 0.832], ["H", 0.908, 0.2403, 0.8232], ["H", 0.0453, 0.022, 0.8425]]}, "definitions": "The barrier for holes is the channel's valence edge less the insulator's, and that for electrons is the insulator's conduction edge less the channel's. By our own rule, the glass's valence edge passes over one filled level for every 20 anions, which in oxides usually puts it 0.2 to 0.7 eV under the highest, and with nitrogen can put it further. Its conduction edge passes over up to as many empty levels that are spread over fewer than ten atoms.", "run_times": ["r²SCAN and HSE06 on the channel in our DFT code, 2 runs (3 to 12 atoms): 10 to 58 s each on 16 vCPUs (AMD EPYC).", "melt, quench and vibrations of the glass with PET-MAD, 6 runs (99 atoms): 858 to 1,550 s each on 4 vCPUs (AMD EPYC, Intel Xeon).", "r²SCAN relaxation of the glass in our DFT code, 6 runs (99 atoms): 121 to 575 s each on 16 vCPUs (AMD EPYC, Intel Xeon).", "levels of the glass in our DFT code, once with HSE06 and twice with dielectric-dependent PBE0, 6 runs (99 atoms): 457 to 883 s each on 16 vCPUs (AMD EPYC, Intel Xeon).", "melt and quench of the film with PET-MAD, 16 runs (129 atoms): 1,407 to 2,046 s each on 4 vCPUs (AMD EPYC, Intel Xeon).", "relaxation of the sheet on the film with PET-MAD and D3, 16 runs (165 atoms): 597 to 823 s each on 4 vCPUs (AMD EPYC).", "r²SCAN+rVV10 relaxation of the stack in our DFT code, 16 runs (165 atoms): 107 to 408 s each on 16 vCPUs (AMD EPYC, Intel Xeon)."]}